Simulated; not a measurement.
{"film": "amorphous In–Ga–Zn oxide (In:Ga:Zn = 5:1:6)", "defect": "one added H", "method": "Plane-wave PAW DFT in VASP 6.6.1, with the potentials In_d, Ga_d_GW, Zn, O and H, at 450 eV, in a periodic amorphous cell of about 72 metal atoms, made self-consistent at the one k-point (¼, ¼, ¼). Each run begins with a rough one in PBEsol, which in a charged cell gives a BRMIX warning, as it starts from neutral atoms. Every run is a single point at a structure that r²SCAN relaxed in our DFT code, in a cell that a learned potential had quenched. A defect's structure is a minimum from a search about one site. It needn't be the lowest there, nor its charge the stable one. The cell has one defect for about 100 O, and a uniform background cancels any charge. Its O are matched to the perfect film's by the least movement, which also names any vacant site, and a distance from the defect is from the nearest of that site and its H. The O K edge is the absorption of X-rays by one O's 1s electron, in the dipole approximation, as the mean of three polarisations. The cell is made self-consistent, without spin, with a whole 1s electron or half of one taken from that O and from the cell, in the meta-GGA r²SCAN or LAK. With that density held, the empty levels are found at four special k-points. A line's energy is its level, plus the cost in total energy of the whole hole in the same functional, plus one constant for each method, which puts crystalline ZnO's highest peak at 537.6 eV, the median of seven published spectra, which span 1.1 eV. Lines are Gaussians, 1 eV wide at half height, and there are no vibrations or excitations of a second electron. Everything is for 528 to 548 eV. The edge is where the cross-section first reaches 0.25 Mb, the mean energy is weighted by it, and a peak is a maximum that stands out by 3% of the highest. An initial-state shift is the depth of r²SCAN's 1s level with no hole, less the mean in the perfect cell. For that, the levels of the half of the atoms that lie furthest from the defect are aligned with the perfect cell's. The O is the hydroxyl's, or at a vacancy the one within 4 Å whose level the vacancy changes most, up or down. It's compared with the O at the same site of the perfect film. A film's spectrum would be the mean over all its O. The initial-state shifts aren't corrected for the charged defect's periodic images or background. In, Ga and Zn count as bonded to O within 2.65, 2.35 and 2.5 Å, and to H within 2.45, 2.2 and 2.25, and H to O within 1.3.", "film's_making": "The film is modelled by 7 cubic, periodic and stoichiometric cells of 162 atoms, with no surface and no hydrogen of their own. A learned potential cooled each from a melt, at 10 K/ps from 1,900 to 700 K, at no pressure. 1 more of this film's cells was dropped for beginning to crystallise. r²SCAN relaxed the cells to zero pressure, though a cube keeps a shear stress of about 1 GPa, and aged them: it put a vacancy (neutral, and +2) or a proton at each O, or a hydride beside each metal atom, relaxed, undid that and relaxed again, and kept any form that was over 0.04 eV lower with no O–O or metal–metal bond. A wider search can still find lower ones. A sputtered or ALD film isn't made so, and its structure may differ.", "known_errors": "At three sites in r²SCAN with a whole hole, a 3×3×3 mesh in place of the four k-points changed the cross-section by 1% on average, and moved the edge and peaks by at most 0.1 eV, though a faint peak can come or go. No larger cell was tried, and no second code has repeated a spectrum.", "lab_check": "Six measured peaks of crystalline β-Ga₂O₃, In₂O₃ and Mg(OH)₂ were compared with our nearest ones. On the scale that we had fixed beforehand, from the highest peaks of ZnO and MgO, r²SCAN's with a whole hole were 1.0 eV off on average, or 30% of the peaks' spacing, which misses our bar of 15%. That matched different peaks of MgO, so after seeing the spectra we set the scale here on ZnO alone. On it the miss is 0.5 eV (15%) with a whole hole in either functional, which is no fresh test. Half a hole does as well on the oxides, but gives no separate first peak in the hydroxide. The heights weren't checked, and we found no measured spectrum of a film like these or of a defect.", "series": "O K edges: added H atoms in amorphous In–Ga–Zn oxide (In:Ga:Zn = 5:1:6)", "cell": {"name": "cell 4, site 151", "atoms_with_no_defect": "In30 Ga6 Zn36 O90", "side_Å": 12.75, "film's_density_g/cm³": 6.14}, "charge": "+1", "hydrogen_is": "a hydroxyl", "atoms_within_4_Å_of_the_defect_or_described_below,_by_their_numbers_in_this_cell,_xyz_in_Å": "H 162: 0.00 0.00 0.00; O 102: 0.34 0.92 -0.02; O 122: -0.82 -1.78 0.49; Zn 41: 0.75 -2.36 -0.41; Zn 42: 1.85 0.01 1.81; In 11: -0.95 1.82 1.60; In 2: 0.96 1.53 -1.93; O 103: -2.57 0.61 0.52; O 127: 0.64 -1.52 -2.20; O 104: 2.31 -1.43 0.45; In 29: -2.51 -1.22 -0.52; O 134: 0.07 0.47 2.84; O 151: -2.32 -0.39 -2.39; Ga 30: -0.76 -0.93 -3.18; O 109: -1.35 3.33 0.08; O 92: -0.28 0.90 -3.49; Zn 43: 3.42 -0.69 -0.96; Zn 50: -2.89 2.18 -0.52; O 99: 2.94 1.03 -1.95; O 126: 3.00 1.56 1.54; Zn 59: -1.00 -3.05 1.94", "O": "atom 102", "is": "a hydroxyl's O", "neighbours_(and_how_many_O_each_metal_has)": "In at 2.10 Å (4 O), In at 2.26 Å (6 O); H at 0.979 Å", "from_the_defect_Å": 0.98, "in_the_perfect_film": "In at 2.06 Å (4 O), Zn at 2.10 Å (4 O), In at 2.19 Å (6 O), In at 2.32 Å (5 O)", "moved_from_there_Å": 0.83, "initial-state_shift_in_r²SCAN_eV": 1.09, "of_which_the_change_from_the_perfect_film_eV": 0.85, "absorption_in_the_perfect_film": {"cross-section_in_Mb_at_every_0.5_eV_from_528_eV": {"r²SCAN, whole hole": "0.00 0.00 0.00 0.00 0.02 0.10 0.23 0.42 0.62 0.76 0.83 0.73 0.65 0.61 0.59 0.54 0.56 0.65 0.72 0.74 0.83 0.83 0.75 0.68 0.63 0.57 0.50 0.45 0.41 0.38 0.36 0.34 0.32 0.33 0.34 0.33 0.33 0.31 0.33 0.35 0.33", "r²SCAN, half a hole": "0.00 0.00 0.00 0.01 0.05 0.13 0.28 0.48 0.71 0.92 0.89 0.78 0.72 0.72 0.64 0.56 0.61 0.71 0.79 0.89 0.96 0.97 0.90 0.89 0.86 0.76 0.66 0.58 0.53 0.49 0.43 0.39 0.39 0.41 0.41 0.39 0.37 0.37 0.38 0.36 0.36", "LAK, whole hole": "0.00 0.00 0.00 0.00 0.04 0.14 0.27 0.44 0.61 0.74 0.79 0.70 0.63 0.60 0.57 0.53 0.57 0.64 0.67 0.68 0.77 0.79 0.72 0.66 0.62 0.55 0.49 0.44 0.41 0.39 0.37 0.34 0.33 0.33 0.34 0.33 0.33 0.31 0.32 0.34 0.33"}, "peaks_in_eV_(and_Mb)": {"r²SCAN, whole hole": "532.9 (0.83), 538.2 (0.85)", "r²SCAN, half a hole": "532.7 (0.94), 538.2 (0.98)", "LAK, whole hole": "532.9 (0.80), 538.3 (0.80)"}, "edge_eV": {"r²SCAN, whole hole": 531.07, "r²SCAN, half a hole": 530.91, "LAK, whole hole": 530.94}, "mean_energy_eV": {"r²SCAN, whole hole": 538.31, "r²SCAN, half a hole": 538.4, "LAK, whole hole": 538.29}}, "absorption_with_the_defect": {"cross-section_in_Mb_at_every_0.5_eV_from_528_eV": {"r²SCAN, whole hole": "0.00 0.00 0.00 0.00 0.00 0.00 0.00 0.02 0.07 0.17 0.30 0.43 0.53 0.62 0.67 0.82 1.06 1.19 1.27 1.30 1.07 0.93 0.93 0.82 0.59 0.45 0.42 0.40 0.38 0.41 0.44 0.42 0.41 0.39 0.38 0.37 0.35 0.32 0.30 0.31 0.33", "r²SCAN, half a hole": "0.00 0.00 0.00 0.00 0.00 0.00 0.00 0.03 0.09 0.19 0.33 0.45 0.54 0.49 0.45 0.57 0.75 0.79 0.85 1.10 1.31 1.43 1.48 1.24 0.87 0.69 0.60 0.53 0.53 0.58 0.58 0.57 0.53 0.51 0.48 0.44 0.39 0.36 0.35 0.35 0.39", "LAK, whole hole": "0.00 0.00 0.00 0.00 0.00 0.00 0.00 0.01 0.07 0.16 0.27 0.40 0.50 0.63 0.71 0.84 1.08 1.22 1.29 1.29 1.05 0.86 0.88 0.83 0.63 0.46 0.41 0.39 0.37 0.38 0.42 0.42 0.40 0.40 0.38 0.36 0.35 0.33 0.31 0.31 0.32"}, "peaks_in_eV_(and_Mb)": {"r²SCAN, whole hole": "537.3 (1.32), 543.0 (0.44)", "r²SCAN, half a hole": "534.1 (0.54), 538.9 (1.48), 542.7 (0.59)", "LAK, whole hole": "537.2 (1.31), 543.2 (0.43)"}, "edge_eV": {"r²SCAN, whole hole": 532.83, "r²SCAN, half a hole": 532.72, "LAK, whole hole": 532.94}, "mean_energy_eV": {"r²SCAN, whole hole": 539.06, "r²SCAN, half a hole": 539.63, "LAK, whole hole": 539.06}}, "change_from_the_perfect_film_eV": {"edge": {"r²SCAN, whole hole": 1.77, "r²SCAN, half a hole": 1.81, "LAK, whole hole": 1.99}, "mean energy": {"r²SCAN, whole hole": 0.75, "r²SCAN, half a hole": 1.23, "LAK, whole hole": 0.76}}, "run_times": ["r²SCAN ground state, with core levels and field gradients, in VASP, 2 runs (162 to 163 atoms): 558 to 791 s each on 16 vCPUs (AMD EPYC).", "r²SCAN single point with a core hole, and its absorption at that density, in VASP, 2 runs (162 to 163 atoms): 1,687 to 2,026 s each on 16 vCPUs (AMD EPYC, Intel Xeon).", "r²SCAN single point with half a core hole, and its absorption at that density, in VASP, 2 runs (162 to 163 atoms): 1,450 to 1,757 s each on 16 vCPUs (AMD EPYC, Intel Xeon).", "LAK single point with a core hole, and its absorption at that density, in VASP, 2 runs (162 to 163 atoms): 2,490 to 2,824 s each on 16 vCPUs (AMD EPYC).", "LAK ground state, with core levels and field gradients, in VASP, 2 runs (162 to 163 atoms): 493 to 572 s each on 16 vCPUs (AMD EPYC, Intel Xeon)."]}